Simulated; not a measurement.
{"formula": "K2Bi(CO3)(PO4)", "space_group": "P2_1/m", "property": "relaxed structure and formation energy", "method": {"name": "r²SCAN", "program": "dft", "known_error": "On oxides and halides in our tests, it missed measured formation enthalpies by 0.07 eV per atom and volumes by 1% on average. Its competing phases and elements may have used any of our builds. Put on one zero, their energies agreed within 0.13 meV per atom in nine of ten, but about one magnetic run in fifty ended in another state."}, "notes": ["The values with spin–orbit coupling rest on a further run, with no atom moved. All the others leave it out. In our tests on four compounds of Pb, formation energies lay 0.12 eV per atom below measured enthalpies on average without the coupling, and 0.03 below with it.", "The hull is built from a list of measured and predicted phases of these elements, in the same method. Most of those were relaxed by a learned potential and then loosely by DFT, which in a few left the potential's cell as it was.", "Without spin–orbit coupling, which lowers free atoms of Tl, Pb, Bi and Po, the cohesive energy is too high.", "A label such as O1 counts that element's sites, in the structure's order.", "Our list of phases has no other structure of this formula, so none was compared.", "With spin–orbit coupling a gap in r²SCAN is usually too narrow, so it needn't be nearer the real one than the gap without."], "structure": {"cell": {"a": 5.898, "b": 7.091, "c": 9.833, "beta": 91.49}, "sites": [["K", "4f", 0.2617, 0.0151, 0.2164], ["Bi", "2e", 0.1862, 0.25, 0.6062], ["C", "2e", 0.2527, 0.25, 0.8835], ["P", "2e", 0.7413, 0.25, 0.4161], ["O", "2e", 0.0546, 0.25, 0.8181], ["O", "2e", 0.2702, 0.25, 0.0094], ["O", "2e", 0.4849, 0.25, 0.3942], ["O", "2e", 0.4258, 0.25, 0.8033], ["O", "2e", 0.8007, 0.25, 0.5729], ["O", "4f", 0.144, 0.5745, 0.6467]], "relaxed_in": "r²SCAN", "before_relaxation": {"source": "a calculated one from the Materials Project", "space_group": "P2_1/m", "cell": {"a": 5.892, "b": 7.281, "c": 9.906, "beta": 94.4}, "sites": [["K", "4f", 0.2473, 0.0127, 0.2222], ["Bi", "2e", 0.2116, 0.25, 0.62], ["C", "2e", 0.2773, 0.25, 0.9017], ["P", "2e", 0.7176, 0.25, 0.4182], ["O", "2e", 0.0763, 0.25, 0.8294], ["O", "2e", 0.2917, 0.25, 0.0281], ["O", "2e", 0.4544, 0.25, 0.4192], ["O", "2e", 0.4551, 0.25, 0.828], ["O", "2e", 0.8198, 0.25, 0.5709], ["O", "4f", 0.1971, 0.5765, 0.6554]]}}, "values": {"formation_energy_eV_per_atom": -2.008, "energy_above_hull_meV_per_atom": 10, "cohesive_energy_eV_per_atom": 4.91, "band_gap_eV": 4.45, "gap_is_direct": false, "least_direct_gap_eV": 4.51, "density_g_per_cm3": 3.57, "volume_Å3_per_atom": 17.13, "magnetic_order": "none", "formation_energy_with_spin_orbit_eV_per_atom": -1.967, "band_gap_with_spin_orbit_eV": 3.64, "least_direct_gap_with_spin_orbit_eV": 3.71, "dimensions_of_bonding": 3, "is_polar": false, "nearest_neighbours_Å": {"C–O": 1.24, "P–O": 1.52, "Bi–O": 2.24, "K–O": 2.63}, "neighbours": {"K": "6 O at 2.63 to 2.83 Å", "Bi": "6 O (5 at 2.24 to 2.37 and 1 at 2.76 Å)", "C": "3 O (1 at 1.24, 1 at 1.31 and 1 at 1.32 Å)", "P": "4 O (1 at 1.52, 2 at 1.55 and 1 at 1.57 Å)", "O1 and O4": "1 C at 1.31 to 1.32 Å, 1 Bi at 2.24 to 2.37 Å and 2 K at 2.64 to 2.66 Å", "O2": "1 C at 1.24 Å and 2 K at 2.63 Å", "O3": "1 P at 1.52 Å, 2 K at 2.73 Å and 1 Bi at 2.76 Å", "O5": "1 P at 1.57 Å, 1 Bi at 2.29 Å (P–O–Bi 110°) and 2 K at 2.83 Å", "O6": "1 P at 1.55 Å, 1 Bi at 2.35 Å (P–O–Bi 132°) and 1 K at 2.81 Å"}, "shortest_distances_of_other_pairs_Å": {"Bi–C": 2.75, "K–K": 3.33, "K–Bi": 3.71}, "lowest_mixture_of_other_formulas": [{"formula": "K3Bi2(PO4)3", "space_group": "C2/c", "share_of_atoms": 0.556, "formation_energy_eV_per_atom": -2.26, "structure_is_from": "the Materials Project"}, {"formula": "KBi(CO3)2", "space_group": "C2/c", "share_of_atoms": 0.278, "formation_energy_eV_per_atom": -1.597, "structure_is_from": "Alexandria"}, {"formula": "K2CO3", "space_group": "P2_1/c", "share_of_atoms": 0.167, "formation_energy_eV_per_atom": -1.914, "structure_is_from": "the Materials Project"}], "energy_above_that_mixture_meV_per_atom": 10}, "notes_on_the_results": {"notes": ["DFT reaches this structure both by itself and after a learned potential has taken the relaxation's first steps. No distortion of lower symmetry was looked for, except any that an order of spins or orbitals brings, so the crystal may be unstable against one.", "Through its 6 O, Bi shares an edge with 1 C, and corners with 4 P. Through its 3 O, C shares an edge with 1 Bi. Through its 4 O, P shares corners with 4 Bi. That count leaves out K.", "The formation energy is relative to bcc K, rhombohedral Bi, graphite, black P (measured enthalpies usually start from red P or else from white P, which lies higher) and O₂ molecules.", "No moments survive from a start with parallel spins.", "The band gap is indirect, from a point near k = (0.03, 0.46, 0.06) to a point near k = (0.5, 0.47, 0). The least direct gap lies at a point near k = (0.49, 0.49, 0.02). Here k is in the reciprocal axes of the conventional cell.", "Without spin–orbit coupling, a wide gap in r²SCAN of an oxide of Bi is typically within about 10% of the measured edge of absorption."]}, "run_times": {"relaxation_and_ground_state": ["The learned potential PET-MAD, first guess at the structure, which DFT may not use (24 atoms): 15 s on 4 vCPUs (AMD EPYC).", "r²SCAN single point, 3 runs (24 atoms): from 7 s (18 k-points) to 31 s (24 k-points, spin-polarised) on 4 vCPUs, summing to 59 s.", "r²SCAN single point (24 atoms, 90 k-points): 25 s on 16 vCPUs (Intel Xeon).", "r²SCAN relaxation, 2 runs (24 atoms): 11 s (24 k-points, 7 steps) and 26 s (18 k-points, 9 steps) on 16 vCPUs.", "r²SCAN single point with band energies, 3 runs (24 atoms, 24 k-points): from 10 s (bands at 34 k-points) to 27 s (bands at 36 k-points) on 16 vCPUs (Intel Xeon), summing to 53 s.", "r²SCAN single point with band energies, 2 runs (24 atoms, 24 k-points): 10 s (bands at 6 k-points) and 10 s (bands at 9 k-points) on 4 vCPUs (AMD EPYC).", "r²SCAN+SOC single point with band energies, 2 runs (24 atoms, 18 k-points): 20 s (bands at 15 k-points) and 22 s (with a search for the band edges over many further k-points) on 16 vCPUs (Intel Xeon).", "Together these used 48 vCPU-minutes."]}}